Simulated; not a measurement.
{"material": "amorphous Hf₆₀La₄₀ oxide", "nominal_atomic_percent": {"Hf": 21.43, "La": 14.29, "O": 64.29}, "how_its_cells_were_made": "The learned potential PET-MAD-S 1.6 cooled 6 melts of about 98 atoms (starting temperature 4300 to 4500 K) at 95 to 300 K/ps, with its pressure corrected to DFT's, to 45% of their starting temperature, and then to 300 K in a few ps. VASP, in r²SCAN+rVV10 without spin, then relaxed each glass's atoms and volume at 0 K. Springs kept the hot anions from pairing. So fast a quench leaves more disorder than a real glass has, and the composition may really crystallise or unmix.", "cells": 6, "density": {"method": "The volume that VASP's r²SCAN+rVV10 gave after the learned potential's quench.", "known_error": "It was 4% from the measured density (root mean square) in 45 oxide glasses and dense films.", "g_per_cm3": 7.99}, "thermal_conductivity": {"method": "Calculated by the harmonic theory of Allen and Feldman, in r²SCAN+rVV10 without spin, by our plane-wave PAW DFT code. That relaxed each cell's atoms again at its volume, to 0.003 eV/Å, and found its force constants by perturbation theory, at 500 eV and Γ. They were interpolated to 4×4×4 wavevectors, with the long-ranged forces of the Born charges. A mode's diffusivity sums its couplings to the others by the heat flux, and we gave that sum's delta function a Gaussian's standard deviation of 0.97 to 1 meV, which is four spacings of the lower half of the modes. The modes have Bose–Einstein statistics, and the structure is frozen at every temperature. Anharmonicity, the long free paths of sound waves, any electrons' heat and a film's interfaces are left out.", "known_error": "It usually reads low, and it failed its check on films. For about 55 bulk oxide glasses at room temperature, it gave a median 0.8 of the measured value, and 0.65 to 1.1 for eight in ten. About a quarter of those were measured as diffusivities, which we multiplied by our own heat capacities. For 19 oxide and nitride films the median was 0.8 too, but that range was 0.5 to 1.6, and it predicted the changes between one laboratory's films no better than assuming none. In–Zn and In–Ga–Zn oxides read 0.45 to 0.75, and no oxide of Hf or Zr could be checked. Other temperatures are nearly unchecked, and the cold values can be much lower still, as Si₃N₄'s was at 100 K.", "numerical_tests": "In tests on three to fourteen oxide cells each, other k-points, a higher cutoff or HSE06 moved the value at 300 K by under 2%. Twice the atoms moved Al₂O₃'s by 2%, and SiO₂'s by −1 ± 8%. VASP's force constants, with our own sum, agreed within 3% in two cells.", "cautions": ["Some of these results are doubtful; see the notes after them."], "at_300_k_w_per_m_k": 0.752, "its_standard_error_over_the_cells": 0.009, "by_cell_at_300_k_w_per_m_k": {"1": 0.767, "2": 0.775, "3": 0.748, "4": 0.754, "5": 0.75, "6": 0.714}, "thermal_diffusivity_at_300_k_mm2_per_s": 0.324, "by_temperature_w_per_m_k": {"100 K": 0.401, "150 K": 0.537, "200 K": 0.636, "250 K": 0.704, "300 K": 0.752, "400 K": 0.809, "500 K": 0.84, "600 K": 0.859}, "notes_on_the_results": {"cautions": ["In cell 2, the Bragg reflections are near or over our limit for a glass, so there may be some crystalline order.", "In cell 5, some interpolated modes away from Γ are imaginary, and are left out."]}}, "minimum_thermal_conductivity": {"method": "Cahill and Pohl's formula, for comparison, with the speeds of sound from Voigt's averages of VASP's r²SCAN+rVV10 elastic constants. For those a learned potential proposed how the ions follow a strain.", "known_error": "For about 75 oxides and nitrides, the value at 300 K was a median 1.0 times the measured one, and 0.7 to 1.6 for eight in ten. Such cells' Young's moduli average about a fifth under the measured ones, so the speeds are probably a tenth low.", "longitudinal_and_transverse_speeds_km_per_s": [4.49, 2.32], "at_300_k_w_per_m_k": 0.8, "at_high_temperature_w_per_m_k": 0.86}, "thermodynamics": {"method": "Our harmonic sums over the same r²SCAN+rVV10 modes of our DFT code, at constant volume.", "known_error": "They weren't checked against measurements. They leave out anharmonicity, expansion, the glass transition and the configurational entropy.", "heat_capacity_j_per_g_k": {"100 K": 0.135, "150 K": 0.193, "200 K": 0.237, "250 K": 0.268, "300 K": 0.29, "400 K": 0.317, "500 K": 0.333, "600 K": 0.342}, "vibrational_entropy_at_300_k_j_per_k_and_mole_of_atoms": 22.8, "zero_point_energy_mev_per_atom": 60.2}, "vibrations": {"method": "Our sums over the same harmonic r²SCAN+rVV10 modes and Allen–Feldman diffusivities of our DFT code, with the cells pooled. A participation ratio is 1 where all atoms share a mode's energy equally.", "known_error": "They weren't checked against measurements. In four cells of various glasses, VASP's wavenumbers agreed within about 5 cm⁻¹ (root mean square). So small a cell describes the lowest band poorly, and overstates a localised mode's participation ratio.", "columns": ["per cent of the modes", "their mean diffusivity in mm²/s", "per cent of the conductivity at 300 K", "their mean participation ratio at Γ", "per cent of the infrared intensity at Γ, by the Born charges of every cell"], "by_wavenumber_per_cm": {"0 to 50": [2.4, 0.721, 6.8, 0.21, 0.2], "50 to 100": [10.5, 0.444, 17.9, 0.26, 1.2], "100 to 150": [11.8, 0.375, 16.6, 0.29, 3.0], "150 to 200": [10.1, 0.301, 11.1, 0.34, 5.1], "200 to 250": [8.5, 0.223, 6.6, 0.37, 8.3], "250 to 300": [7.7, 0.258, 6.6, 0.33, 17.3], "300 to 350": [7.1, 0.304, 6.9, 0.32, 17.7], "350 to 400": [6.9, 0.301, 6.2, 0.32, 13.3], "400 to 450": [6.7, 0.294, 5.4, 0.3, 9.8], "450 to 500": [6.7, 0.301, 5.2, 0.29, 8.0], "500 to 550": [6.2, 0.296, 4.3, 0.28, 6.7], "550 to 600": [4.8, 0.288, 3.0, 0.28, 4.0], "600 to 650": [3.3, 0.264, 1.7, 0.25, 2.3], "650 to 700": [3.0, 0.198, 1.0, 0.22, 1.0], "700 to 750": [2.8, 0.121, 0.5, 0.15, 1.1], "750 to 800": [1.3, 0.049, 0.1, 0.07, 0.8], "800 to 850": [0.2, 0.011, 0.0, 0.03, 0.2]}}, "dielectric_response": {"method": "Perturbation theory in r²SCAN+rVV10 by our DFT code, on a shifted 2×2×2 mesh, with the ions' part from the harmonic modes at Γ. One soft mode can dominate that part in a cell, so these are medians over every cell.", "known_error": "These weren't themselves checked against measurements. In 356 oxide cells both constants were a median 2% above those of a method in VASP, whose static constant erred by about 25% against measured oxides. That one was 1.6 to 1.8 times too high for five of nine films with much La or Zr, and only 0.4 to 0.6 of the four highest measured constants, those of Nb₂O₅, SrTa₂O₆, LaLuO₃ and a bismuth borate.", "electronic_dielectric_constant": 4.27, "static_dielectric_constant": 21.8, "mean_born_charges_e": {"Hf": 4.83, "La": 4.2, "O": -2.55}}, "notes_on_the_results": {"remarks": ["1 of the 6 melts showed Bragg peaks at first, and ended amorphous only when cooled again, faster."]}, "run_times": ["r²SCAN+rVV10 relaxation, perturbation theory with a field and Allen–Feldman sums in our DFT code, 6 runs (98 atoms): 612 to 859 s each on 16 vCPUs (AMD EPYC)."]}